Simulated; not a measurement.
{"formula": "CuAlSeS", "space_group": "I2_12_12_1", "property": "refractive index and optical absorption", "method": {"name": "r²SCAN by independent particles, moved to HSE06's gap, without excitons, local fields, phonons or spin–orbit coupling", "program": "dft", "known_error": "In our tests on 54 crystals with direct gaps over 1.2 eV, it missed the refractive index measured below the gap by 3% on average, while Abbe numbers were about a quarter too high, and absorption near the edge was often only half the measured."}, "notes": ["The onsets share the error of HSE06's gap. In our tests on 80 compounds of Cu or Ag, HSE06 missed the measured gap by 0.35 eV on average, and was usually too narrow.", "The remaining notes are on the crystal's structure and ground state.", "r²SCAN puts Cu's and Ag's filled d levels too high, so such a compound's gap is typically 0.6 to 1.1 eV too narrow, and can close."], "values": {"refractive_index_at_long_wavelengths": 2.45, "electronic_permittivity": 6.0, "refractive_index_at_589_nm": 2.59, "birefringence_at_long_wavelengths": 0.007, "birefringence_at_589_nm": 0.004, "abbe_number": null, "onset_of_direct_absorption_at_1_per_μm_eV": 2.78, "onset_above_band_gap_eV": 0.15, "onset_of_direct_absorption_at_10_per_μm_eV": 3.84, "direct_absorption_at_589_nm_per_μm": 0, "efficiency_of_an_ideal_solar_cell_0.5_μm_thick_by_direct_absorption_percent": 7.3}, "structure": {"cell": {"a": 5.446, "b": 5.435, "c": 10.767}, "sites": [["Cu", "4c", 0, 0.25, 0.1395], ["Al", "4c", 0, 0.25, 0.6297], ["Se", "4b", 0.25, 0.4978, 0], ["S", "4a", 0.2614, 0, 0.25]], "relaxed_in": "r²SCAN", "starting_structure": "a calculated one from the Materials Project"}, "ground_state": {"method": "r²SCAN", "program": "dft", "energy_above_hull_meV_per_atom": 9, "magnetic_order": "none"}, "notes_on_the_results": {"notes": ["Every transition is moved up by 0.81 eV, which makes the least direct gap 2.63 eV, as in HSE06. That is also its band gap.", "The transition across r²SCAN's least direct gap, at Γ, is allowed: its Kane energy 2|p|²/m is 1.2 eV, as a mean over polarisations (0.00 along a, 0.00 along b and 3.6 along c). Another strong transition lies only 0.09 eV higher, and isn't counted.", "Some polarisation reaches 1 per μm at 2.67 eV, and at 2.88 eV all of them do, a spread of 0.21 eV. By axis, it is first reached at 2.88 eV along a, 2.78 eV along b and 2.67 eV along c.", "Up to 10 eV, the mean ε₂, smoothed, has peaks of 8.1 at 5.3 eV and 11 at 7.9 eV.", "The mean index rises by 0.1293 from 656 to 486 nm, for an Abbe number of 12.3, which doesn't count, since the crystal absorbs at or near those wavelengths.", "Sunlight (AM1.5G) offers 4.7 mA/cm² above the band gap of 2.63 eV, of which a film 500 nm thick on a mirror, with no reflection at its front, absorbs 3.4. With only the radiative loss of a perfect absorber with that gap, a film's efficiency would be 7.3%."]}, "run_times": {"this_property": ["HSE06 single point with band energies (8 atoms, 75 k-points, bands at 3 k-points): 62 s on 16 vCPUs (AMD EPYC).", "r²SCAN single point with independent-particle optics, 2 runs (8 atoms, 96 k-points): 10 s (1 k-point for the optics, 14 empty bands) and 2.3 min (32 empty bands) on 4 vCPUs (AMD EPYC).", "Together these used 27 vCPU-minutes."]}}